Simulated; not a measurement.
{"formula": "ZnMnSe2", "space_group": "P3m1", "property": "Raman spectrum", "method": {"name": "harmonic modes at Γ, from force constants by displacements in r²SCAN, and Born charges and Raman tensors by perturbation theory in PBEsol, with Placzek's formula for a powder's areas at 532 nm and 300 K, off resonance", "program": "The DFT code, with our own scripts for the modes, their symmetries and their areas", "known_error": "In our tests on 11 magnets with a gap, ten of them with a U, half of 62 measured Raman lines were met within 1.2%, and nine in ten within 3.8%."}, "notes": ["Strongest means of largest area. Widths aren't calculated, and a narrow line may stand taller.", "At third order the DFT code takes a magnet only in a GGA without a U, whose gap is usually far too narrow, and the response may then be several times too large. So the lines' areas, the permittivity and any longitudinal frequency are unsettled, and nothing that rests on them counts as a value.", "Only a few kinds of bond are examined in naming a mode's motion, so it may also stretch others.", "The magnetic order has less symmetry than the atoms, and the modes are averaged over its domains, so any splitting that it causes is left out.", "Scattering by magnons is left out.", "The remaining notes are on the crystal's structure and ground state.", "r²SCAN can choose the wrong magnetic order, or give one to a crystal that really has none."], "caution": "Some of these results are doubtful; see the notes after them.", "values": {"lines_allowed_by_symmetry": 6, "strongest_line_cm-1": null, "strongest_line_percent_of_area": null, "strongest_line_efficiency_1e-9_per_cm_per_sr": null, "total_efficiency_1e-9_per_cm_per_sr": null, "lines": [{"frequency_cm-1": 50, "symmetry": "E", "area_percent_of_strongest": null, "kinetic_energy_and_motion": "Se 53%, Zn 25%, Mn 22%"}, {"frequency_cm-1": 167, "symmetry": "A1", "area_percent_of_strongest": null, "kinetic_energy_and_motion": "Se 55%, Zn 32%"}, {"frequency_cm-1": 191, "symmetry": "E", "area_percent_of_strongest": null, "kinetic_energy_and_motion": "Zn 52%, Se 48%; stretches Zn–Se"}, {"frequency_cm-1": 201, "symmetry": "A1", "area_percent_of_strongest": null, "kinetic_energy_and_motion": "Se 55%, Zn 44%; stretches Zn–Se"}, {"frequency_cm-1": 219, "symmetry": "A1", "area_percent_of_strongest": null, "kinetic_energy_and_motion": "Mn 66%, Se 33%; stretches Mn–Se"}, {"frequency_cm-1": 223, "symmetry": "E", "area_percent_of_strongest": null, "kinetic_energy_and_motion": "Mn 58%, Se 42%; stretches Mn–Se"}], "optical_modes_by_where_symmetry_allows_them": {"Raman and infrared": "3A1 + 3E"}, "mean_electronic_permittivity_in_PBEsol": null}, "structure": {"cell": {"a": 4.05, "c": 6.728}, "sites": [["Zn", "1a", 0, 0, 0], ["Mn", "1b", "1/3", "2/3", 0.4983], ["Se", "1a", 0, 0, 0.6341], ["Se", "1b", "1/3", "2/3", 0.1205]], "relaxed_in": "r²SCAN", "starting_structure": "a calculated one from the Alexandria database"}, "ground_state": {"method": "r²SCAN", "program": "dft", "energy_above_hull_meV_per_atom": 15, "magnetic_order": "antiferromagnetic"}, "notes_on_the_results": {"notes": ["By the unsettled areas, the line of largest area, at 223 cm⁻¹ and of symmetry E, has an efficiency of 870 × 10⁻⁹ per cm and steradian, and 39% of the area of all the transverse lines. Together, they have 2259 × 10⁻⁹ per cm and steradian.", "For the three strongest lines by the unsettled areas, the sites with at least 15% of the kinetic energy are: Mn (58%) and Se1 (42%) in the E line at 223 cm⁻¹; Mn (66%) and Se2 (33%) in the A1 line at 219 cm⁻¹; Se2 (38%), Zn (32%) and Se1 (17%) in the A1 line at 167 cm⁻¹. An element's sites are numbered in the structure's order.", "With a least direct gap of only 1.22 eV in PBEsol, the Raman strengths are rough, and in our test a gap of 1.2 eV gave ZnO the wrong strongest line. They grow fast as a gap narrows, so any error in the gap shows in them, and a laser of 2.33 eV that is near the real gap, or above it, gives other strengths, by resonance.", "Polar modes are given at their transverse frequencies, with only the Raman area that is scattered within about 15 cm⁻¹ of those. Their longitudinal and oblique waves scatter at other frequencies, up to 244 cm⁻¹, and are left out of the lines, the total and the shares.", "A separate calculation of its harmonic spectrum, by frozen waves, found no imaginary mode at its own wavevectors.", "The remaining notes are on the crystal's structure and ground state.", "A non-collinear magnetic order, of which none was calculated, is likely to be lower.", "In its magnetic order, a distortion shifts atoms by up to 0.02 Å, which is averaged out in the structure that is given.", "Without a U, the gap in r²SCAN of a compound with moments on an open d shell can be several times too narrow."]}, "run_times": {"this_property": ["r²SCAN finite-difference Γ-point phonons with their ground state (16 atoms, 48 k-points, spin-polarised): 5.8 min on 16 vCPUs (AMD EPYC).", "PBEsol single point, 2 runs (16 atoms, spin-polarised): 29 s (36 k-points) and 44 s (48 k-points) on 4 vCPUs (Intel Xeon).", "PBEsol single point (16 atoms, 96 k-points, spin-polarised): 21 s on 16 vCPUs (Intel Xeon).", "PBEsol DFPT Raman tensors and χ⁽²⁾ with their ground state (16 atoms, 48 k-points, 8×8×8 k-mesh for the field's response in a reduced basis, spin-polarised): 2.8 h on 32 vCPUs (Intel Xeon).", "PBEsol DFPT permittivity and Born charges with their ground state (16 atoms, 48 k-points, 5×5×5 k-mesh for the density and further k-points of its own for the field's response, spin-polarised): 4.5 min on 16 vCPUs (Intel Xeon).", "PBEsol single point with band energies, 2 runs (16 atoms, 96 k-points, spin-polarised): 31 s (bands at 26 k-points) and 76 s (bands at 97 k-points) on 16 vCPUs (Intel Xeon).", "Together these used 93 vCPU-hours."]}}